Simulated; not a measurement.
{"formula": "ScMoO4", "space_group": "Pbcn", "property": "Bader charges", "method": {"name": "r²SCAN+U (U = 2.7 eV on Mo), with Bader's analysis of the density", "program": "our DFT code", "known_error": "In our tests on over 100 crystals, our DFT code's and VASP's mean charges of an element differed by 0.01 e in the median, and by about 0.3 e at most, in perchlorates, where our DFT code's match a calculation with all the electrons."}, "notes": ["A Bader charge is not an oxidation state: in a salt it's usually smaller, and in an alloy it also counts how the atoms share the space.", "Our own script averages the atoms' charges, and gives any maximum of the density on a bond between two like atoms of a non-metal or metalloid to those atoms.", "The remaining notes are on the crystal's structure and ground state.", "The gap in r²SCAN+U may be too narrow, but a U on Mo or W can also open a gap in a crystal that is really a metal.", "r²SCAN+U can choose the wrong magnetic order, or give one to a crystal that really has none.", "A U can give moments to a compound with one d electron that really has none, as it does the metal SrVO₃, and VO₂, whose ions really pair."], "structure": {"cell": {"a": 4.747, "b": 5.75, "c": 10.144}, "sites": [["Sc", "4a", 0, 0, 0], ["Mo", "4c", 0, 0.3385, 0.25], ["O", "8d", 0.2041, 0.281, 0.0925], ["O", "8d", 0.2389, 0.0553, 0.3263]], "relaxed_in": "r²SCAN+U (U = 2.7 eV on Mo)", "starting_structure": "a calculated one from the Alexandria database"}, "values": {"mean_charges_e": {"Sc": 2.15, "Mo": 2.69, "O": -1.21}, "mean_basin_volumes_Å3": {"Sc": 8.5, "Mo": 9.4, "O": 12.8}}, "ground_state": {"method": "r²SCAN+U", "program": "our DFT code", "energy_above_hull_meV_per_atom": 37, "magnetic_order": "antiferromagnetic"}, "run_times": {"this_property": ["Our DFT code, r²SCAN+U single point with Bader charges (24 atoms, 144 k-points, spin-polarised): 59 s on 16 vCPUs (AMD EPYC)."]}}